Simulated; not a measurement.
{"formula": "Rb3Ho3ThTe8", "space_group": "R-3m", "property": "band gap", "method": {"name": "HSE06, without phonons or spin–orbit coupling", "program": "our DFT code", "known_error": "In our tests on six semiconductors with 4f electrons in the core, HSE06's gap was narrower than the measured one, mostly an edge of absorption, by 0.35 eV on average and by up to 0.6."}, "notes": ["Spin–orbit coupling, which is left out, may narrow this gap.", "In our tests on 257 tellurides, it took 0.2 eV off the gap in the median, and up to 0.6.", "Real 4f levels can lie within the gap, and absorb light below it.", "The gap with spin–orbit coupling isn't calculated, since our PAW files with 4f electrons in the core are only scalar-relativistic.", "The remaining notes are on the crystal's structure and ground state.", "Ho is calculated as trivalent, with its 4f electrons held in the core, so their moment and levels are left out. Its PAW file is pslibrary's, regenerated with an added f projector that was set by agreement with VASP."], "values": {"band_gap_eV": 1.9, "gap_type": "direct", "valence_top_at": "Γ", "conduction_bottom_at": "Γ", "least_direct_gap_eV": 1.9, "band_gap_with_spin_orbit_eV": null}, "structure": {"cell": {"a": 8.874, "c": 25.606}, "sites": [["Rb", "9d", 0.5, 0, 0.5], ["Ho", "9e", 0.5, 0, 0], ["Th", "3a", 0, 0, 0], ["Te", "6c", 0, 0, 0.2668], ["Te", "18h", 0.1627, 0.8373, 0.5988]], "relaxed_in": "r²SCAN+rVV10", "starting_structure": "a calculated one from the Alexandria database"}, "ground_state": {"method": "r²SCAN+rVV10", "program": "our DFT code", "energy_above_hull_meV_per_atom": 7, "band_gap_eV": 1.59, "magnetic_order_without_4f_moments": "none"}, "run_times": {"this_property": ["Our DFT code, HSE06 single point with band energies (15 atoms, 16 k-points, bands at 2 k-points): 3.7 min on 16 vCPUs (Intel Xeon)."]}}